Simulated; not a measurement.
{"title": "On Co(0001) with an adatom, one Co atom takes 2 Cl and then 2 NH₃", "sort": "ligands on a metal's adatom", "process": "A model of a step in thermal atomic layer etching. Materials and reagents are varied systematically, so this pair needn't be a known or workable etch.", "surface": "Co(0001) with an adatom. The reacting atom is the added Co. It starts with 3 Co as neighbours.", "notation": "Each energy is that of its equation's right side less the left, so it's negative where energy is released. What isn't in square brackets is a gas.", "series": [{"series": "On metals with an adatom, a metal atom takes 2 Cl and then 2 NH₃", "what_changes": "the surface", "here": "Co(0001) with an adatom"}, {"series": "On Co(0001) with an adatom, one Co atom takes 2 Cl and then 2 of a neutral base", "what_changes": "the ligand", "here": "NH₃"}, {"series": "On Co(0001) with an adatom, one Co atom takes 2 Cl and then one NH₃ after another", "what_changes": "their number", "here": 2}], "method": {"slab": "The slab was cut from the crystal at r²SCAN+rVV10's lattice, with 3 atomic layers, of which the lowest is held at the bulk's places. One further atom sits where the crystal would go on. For this record DFT relaxed all but the 25 held atoms of the slab's 76 (Co₇₆), in a periodic cell of 12.32 by 12.32 Å at 60° (1.31 nm²) that is 25 Å high.", "dft": "Plane-wave PAW DFT in our DFT code, with a cutoff of 570 eV (around which the plane waves fade out), a 3×3 mesh of k-points centred on Γ, Gaussian smearing of 0.1 eV and a dipole correction. Each gas is one molecule in a box, at the same cutoff. Structures were converged on r²SCAN+rVV10's own forces, to 0.03 eV/Å unless a doubt says otherwise, by our optimiser, in which a learned potential only chooses the next point. Each energy is then a single point with a search for lower electronic states, magnetic ones included. That search keeps the metal's magnetic order.", "search": "Each changed surface was searched with the potential PET-MAD-S 1.6, learned from r²SCAN without spin, with D3(BJ) added, in 144 relaxations from random starts, short hot dynamics and ligands placed anew. The lowest forms were then annealed and ranked again by a second learned potential, for further starts. Only forms in which every ligand is whole and bonded to the reacting atom, and no other metal atom has moved by over 1.6 Å, were counted. Each ligand also had to be no more than 0.3 Å further from the adatom than from the terrace. Molecules' shapes and spins were searched with the learned potential OrbMol-v2. DFT relaxed the lowest one or few of each, and its own lowest is given. A lower form may exist.", "crystal": "The bulk crystal is Co in the space group P6_3/mmc, relaxed in r²SCAN+rVV10, with a 22×22×12 mesh of k-points."}, "known_errors": ["This sort of step hasn't been checked against measurements on surfaces.", "A search with twice the effort and another seed led DFT to a form of one of the changed surfaces over 0.1 eV lower in 11 of 46 repeated cases (by up to 1.33 eV). Those repeats were made without any deeper search. On halides, slabs with 1.5 to 2.1 times the atoms changed 12 cases' energies by 0.076 eV on average (2.1% of their mean size), and by at most 0.22. VASP, on the same structures and where it found the same total moments, changed 26 cases' energies by 0.035 eV on average (1.3% of their mean size), and by at most 0.18. A finer k-mesh changed 24 cases' energies by 0.007 eV on average (0.2% of their mean size), and by at most 0.08.", "Molecules and crystals passed our check of the changes between like cases, against measured or tabulated enthalpies, which include the vibrations that these energies lack. r²SCAN+rVV10's mean errors, with their shares of the enthalpies' mean size, were 0.17 eV (5%) for 19 sublimations of halides, 0.10 eV (9%) for 13 gaseous dimers and adducts, 0.31 eV (33%) for 9 gas reactions that each exchange two to four F for Cl (half of it from InF₃ alone) and 0.33 eV (35%) for 4 reactions that form gaseous acetylacetonates. In the first two groups its values mostly lie above the enthalpies. On r²SCAN+rVV10's structures the four shares were 4, 8, 50 and 52% in HSE06-D3(BJ); 11, 10, 39 and 46% in rev-vdW-DF2; 43, 42, 41 and 53% in RPBE; 4, 5, 35 and 24% in ωB97M-V.", "Energies are electronic ones, extrapolated to no smearing, with no zero-point, thermal or entropy terms and no spin–orbit coupling. They hold for this slab and coverage, and the slab's size wasn't varied for this case.", "These are differences between minima. No barrier was calculated, nor any decomposition of the ligands, and each gas is the one written molecule, though some would condense or form larger ones."], "values": [{"quantity": "energy to take up the last ligand", "definition": "[the surface with 2 Cl and 1 NH₃ on its Co atom] + NH₃ → [the surface with 2 Cl and 2 NH₃ on its Co atom]", "eV": {"r²SCAN+rVV10": -1.18, "rev-vdW-DF2": -0.93, "RPBE": -0.5}}, {"quantity": "energy for the atom to leave with its ligands", "definition": "[the surface with 2 Cl and 2 NH₃ on its Co atom] → [the surface without its Co atom] + CoCl₂(NH₃)₂", "eV": {"r²SCAN+rVV10": 3.45, "rev-vdW-DF2": 3.03, "RPBE": 1.22}, "agreement": "The 2 methods with dispersion agree on the sign, and span 0.42 eV, or 12% of r²SCAN+rVV10's value. RPBE, without dispersion, has the same sign as r²SCAN+rVV10."}, {"quantity": "energy of the whole removal from this site", "definition": "[the starting surface] + 2 HCl + 2 NH₃ → [the surface without its Co atom] + CoCl₂(NH₃)₂ + H₂", "eV": {"r²SCAN+rVV10": -2.29, "rev-vdW-DF2": -1.62, "RPBE": -1.54}, "agreement": "The 2 methods with dispersion agree on the sign, and span 0.67 eV, or 29% of r²SCAN+rVV10's value. RPBE, without dispersion, has the same sign as r²SCAN+rVV10."}, {"quantity": "energy of the whole removal from the bulk crystal", "definition": "[one Co atom's share of the bulk crystal] + 2 HCl + 2 NH₃ → CoCl₂(NH₃)₂ + H₂", "eV": {"r²SCAN+rVV10": -1.44, "rev-vdW-DF2": -0.55, "RPBE": -0.7}, "agreement": "The 2 methods with dispersion agree on the sign, and span 0.89 eV, or 62% of r²SCAN+rVV10's value. RPBE, without dispersion, has the same sign as r²SCAN+rVV10."}], "notes": ["In the search for the surface with 2 Cl and 1 NH₃ on its Co atom, the learned potential met a form 0.47 eV below its own lowest, in which a ligand was no longer bonded to the reacting atom, and which DFT didn't calculate (DFT met a form 0.20 eV lower in which a ligand was no longer bonded to the reacting atom). That form was passed over, so the state may be metastable.", "In the search for the surface with 2 Cl and 2 NH₃ on its Co atom, the learned potential met a form 0.73 eV below its own lowest, in which a ligand was no longer bonded to the reacting atom, and which DFT didn't calculate. That form was passed over, so the state may be metastable.", "For CoCl₂(NH₃)₂, a form whose total moment is 2 μB smaller lies only 0.13 eV higher in r²SCAN+rVV10. The other methods didn't calculate it."], "states": {"about": "All of these are r²SCAN+rVV10's, unless a key names another method. An atom's number is its place in the cell, and a bonded neighbour is any atom within about 1.3 times the sum of the covalent radii. Atoms' moments are Hirshfeld's. Where a molecule has no bound empty level, its LUMO is a state of its box. A d band's centre is taken from 10 eV below the Fermi level to 5 eV above. The dipole is the whole cell's, and is positive where its positive end is on top. Numbers differ from state to state. Positions are those of the reacting atom, its ligands and their bonded neighbours, or of the atoms around a vacancy, with the vacuum along +z.", "each": [{"state": "the starting surface", "formula": "Co₇₆", "bonded_neighbours_Å": {"Co76": "Co69 2.24, Co68 2.25, Co64 2.25"}, "bonds_that_tie_it_to_the_surface_Å": {"Co76": [2.24, 2.25, 2.25]}, "bader_charges_e": {"Co76": 0.11}, "moments_muB": {"cell": 134.24, "Co76": 2.3}, "work_function_eV": 4.73, "d_band_centres_from_the_fermi_level_eV": {"Co76": -2.08}, "cell's_moment_by_method_muB": {"r²SCAN+rVV10": 134.2, "rev-vdW-DF2": 128.9, "RPBE": 128.9}, "dipole_e_Å": 0.25, "positions_Å": "Co64 9.86 4.18 9.93; Co68 8.59 6.41 9.95; Co69 11.16 6.42 9.93; Co76 9.89 5.67 11.62"}, {"state": "the surface with 2 Cl and 1 NH₃ on its Co atom", "formula": "Co₇₆NH₃Cl₂", "other_starts_relaxed_by_dft_lie_higher_by_eV": [0.08], "bonded_neighbours_Å": {"Co76": "N78 2.07, Co69 2.26, Co65 2.38, Co64 2.39, Cl77 2.50, Cl82 2.51"}, "bonds_that_tie_it_to_the_surface_Å": {"Co76": [2.26, 2.38, 2.39]}, "ligands'_bonds_to_metal_atoms_Å": ["Cl: Cl77–Co63 2.46, Cl77–Co64 2.48, Cl77–Co68 2.44, Cl77–Co76 2.50", "NH₃: N78–Co76 2.07", "Cl: Cl82–Co61 2.45, Cl82–Co65 2.49, Cl82–Co70 2.44, Cl82–Co76 2.51"], "rise_from_its_starting_place_Å": 0.14, "bader_charges_e": {"Co76": 0.57, "Cl77": -0.61, "N78": -1.12, "Cl82": -0.61, "sum over the ligands": -1.12}, "moments_muB": {"cell": 133.17, "Co76": 2.12, "Cl77": 0.1, "N78": 0.02, "Cl82": 0.1}, "work_function_eV": 3.96, "d_band_centres_from_the_fermi_level_eV": {"Co76": -1.99}, "dipole_e_Å": 0.79}, {"state": "the surface with 2 Cl and 2 NH₃ on its Co atom", "formula": "Co₇₆N₂H₆Cl₂", "other_starts_relaxed_by_dft_lie_higher_by_eV": [0.13], "bonded_neighbours_Å": {"Co76": "N83 2.10, N79 2.11, Co69 2.37, Co68 2.37, Co64 2.51, Cl77 2.62, Cl78 2.64"}, "bonds_that_tie_it_to_the_surface_Å": {"Co76": [2.37, 2.37, 2.51]}, "ligands'_bonds_to_metal_atoms_Å": ["Cl: Cl77–Co65 2.43, Cl77–Co69 2.54, Cl77–Co70 2.38, Cl77–Co76 2.62", "Cl: Cl78–Co63 2.43, Cl78–Co67 2.37, Cl78–Co68 2.53, Cl78–Co76 2.64", "NH₃: N79–Co76 2.11", "NH₃: N83–Co76 2.10"], "rise_from_its_starting_place_Å": 0.28, "bader_charges_e": {"Co76": 0.69, "Cl77": -0.62, "Cl78": -0.63, "N79": -1.11, "N83": -1.11, "sum over the ligands": -1.1}, "moments_muB": {"cell": 132.99, "Co76": 2.16, "Cl77": 0.1, "Cl78": 0.1, "N79": 0.02, "N83": 0.02}, "work_function_eV": 3.42, "d_band_centres_from_the_fermi_level_eV": {"Co76": -1.7}, "cell's_moment_by_method_muB": {"r²SCAN+rVV10": 133.0, "rev-vdW-DF2": 129.0, "RPBE": 129.4}, "dipole_e_Å": 1.19, "positions_Å": "Co63 7.39 4.21 10.00; Co64 9.85 4.23 9.96; Co65 12.32 4.21 10.00; Co67 6.12 6.42 9.98; Co68 8.63 6.44 9.98; Co69 11.08 6.44 9.97; Co70 13.59 6.42 9.98; Co76 9.86 5.81 11.90; Cl77 12.48 5.66 11.95; Cl78 7.23 5.67 11.94; N79 9.85 4.06 13.08; H80 9.03 3.50 12.85; H81 9.85 4.21 14.08; H82 10.66 3.49 12.85; N83 9.87 7.34 13.34; H84 10.04 8.18 12.79; H85 10.60 7.30 14.05; H86 8.98 7.48 13.81"}, {"state": "NH₃", "formula": "NH₃", "bader_charges_e": {"N1": -1.05}}, {"state": "the surface without its Co atom", "formula": "Co₇₅", "moments_muB": {"cell": 129.37}, "work_function_eV": 5.03, "dipole_e_Å": -0.01}, {"state": "CoCl₂(NH₃)₂", "formula": "CoN₂H₆Cl₂", "other_starts_relaxed_by_dft_lie_higher_by_eV": [0.13], "bonded_neighbours_Å": {"Co1": "N8 2.07, N4 2.07, Cl3 2.19, Cl2 2.19"}, "bader_charges_e": {"Co1": 1.17, "Cl2": -0.7, "Cl3": -0.7, "N4": -1.1, "N8": -1.1}, "moments_muB": {"molecule": 3.0, "Co1": 2.58, "Cl2": 0.14, "Cl3": 0.14}, "homo_lumo_gap_eV": {"r²SCAN+rVV10": 1.98}, "positions_Å": "Co1 8.44 8.55 7.33; Cl2 10.03 9.81 6.49; Cl3 6.77 7.45 6.44; N4 7.45 9.91 8.54; H5 7.79 10.83 8.28; H6 7.53 9.83 9.55; H7 6.46 9.86 8.30; N8 9.56 7.02 8.17; H9 9.49 6.84 9.17; H10 10.53 7.19 7.95; H11 9.27 6.17 7.70"}, {"state": "HCl", "formula": "HCl", "bonded_neighbours_Å": {"H1": "Cl2 1.28"}, "bader_charges_e": {"H1": 0.29, "Cl2": -0.29}}, {"state": "H₂", "formula": "H₂", "bonded_neighbours_Å": {"H1": "H2 0.74"}, "bader_charges_e": {"H1": 0.0, "H2": 0.0}}]}, "run_times": ["r²SCAN+rVV10 relaxation in our DFT code, with the learned potential PET-OMat choosing the steps, 8 runs (75 to 86 atoms): 984 to 9,639 s each on 32 vCPUs (AMD EPYC, Intel Xeon).", "r²SCAN+rVV10 single point in our DFT code, with a search for lower electronic states, 8 runs (75 to 86 atoms): 574 to 2,085 s each on 32 vCPUs (AMD EPYC, Intel Xeon).", "rev-vdW-DF2 single point in our DFT code, with a search for lower electronic states, 4 runs (75 to 86 atoms): 186 to 212 s each on 32 vCPUs (AMD EPYC).", "RPBE single point in our DFT code, with a search for lower electronic states, 4 runs (75 to 86 atoms): 281 to 315 s each on 32 vCPUs (AMD EPYC, Intel Xeon).", "search for low forms with the learned potential PET-MAD and D3(BJ), 5 runs (75 to 86 atoms): 700 to 1,083 s each on 16 vCPUs (AMD EPYC, Intel Xeon).", "anneals by molecular dynamics, and relaxations with a learned potential, and not DFT, 3 runs (75 to 86 atoms): 81 to 97 s each on one shared H100.", "search for a molecule's low forms with the learned potential OrbMol-v2, 4 runs (2 to 11 atoms): 9 to 48 s each on 8 vCPUs (AMD EPYC).", "r²SCAN+rVV10 relaxation of a molecule in our DFT code, with the learned potential OrbMol-v2 choosing the steps, 5 runs (2 to 11 atoms): 10 to 209 s each on 16 vCPUs (AMD EPYC).", "r²SCAN+rVV10 single point of a molecule in our DFT code, with a search for lower electronic states, 3 runs (2 to 4 atoms): 36 to 37 s each on 8 vCPUs (AMD EPYC).", "rev-vdW-DF2 single point of a molecule in our DFT code, with a search for lower electronic states, 3 runs (2 to 4 atoms): 16 to 23 s each on 8 vCPUs (AMD EPYC).", "RPBE single point of a molecule in our DFT code, with a search for lower electronic states, 3 runs (2 to 4 atoms): 8 to 12 s each on 8 vCPUs (AMD EPYC).", "r²SCAN+rVV10 single point of a molecule in our DFT code, with a search for lower electronic states, 2 runs (11 atoms): 95 to 98 s each on 16 vCPUs (AMD EPYC).", "rev-vdW-DF2 single point of a molecule in our DFT code, with a search for lower electronic states (11 atoms): 69 s on 16 vCPUs (AMD EPYC).", "RPBE single point of a molecule in our DFT code, with a search for lower electronic states (11 atoms): 30 s on 16 vCPUs (AMD EPYC).", "r²SCAN+rVV10 single point of the bulk crystal in our DFT code, with a search for lower electronic states (2 atoms): 6 s on 16 vCPUs (AMD EPYC).", "rev-vdW-DF2 single point of the bulk crystal in our DFT code, with a search for lower electronic states (2 atoms): 6 s on 16 vCPUs (AMD EPYC).", "RPBE single point of the bulk crystal in our DFT code, with a search for lower electronic states (2 atoms): 4 s on 16 vCPUs (AMD EPYC)."]}